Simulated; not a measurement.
{"material": "La₅Si₃ on InGaAs₂(001)", "family": "metallic compounds on III–V and II–VI semiconductors", "design": {"semiconductor": "InGaAs2", "face": "(001)", "contact": "La5Si3"}, "name": "La₅Si₃ on InGaAs₂(001)", "semiconductor": "InGaAs2", "semiconductor_face": "(001)", "contact": "La5Si3", "contact_structure": "relaxed from COD 1531377", "contact_space_group": "I4/mcm", "spin": "none, so any magnetic order is left out", "terminating_element": null, "segregated_element": null, "method": "Periodic cells of alternating semiconductor and contact, each with two interfaces and its own orientation of the contact, which takes the strain. The learned potential PET-MAD chose each cell's endings and arrangement. Our DFT code then relaxed all but the semiconductor's middle in r²SCAN (with that build's own PAW datasets, at 480 eV). That build's own runs of the bulk crystals set its energies and levels against tables of the crystals' lattices, energies of formation and HSE06 band edges. Those tables and the comparison with measurements were made beforehand, with older builds of our DFT code. A barrier joins r²SCAN's Fermi level to the bulk's HSE06 band edges through the electrostatic potential in that middle, with spin–orbit coupling in the valence edge. It and the interface energy are means of the cell's two interfaces. The interface energy is against the bulk semiconductor and the strained contact, whose strain energy is the learned potential's, at the chemical potentials given, which are in the middle of any range that is left free, and against the pure element for any added atoms. That with no reservoir has each cell at the potentials that favour it least, of those that the two crystals allow with the difference between the two mixed elements held as given. A relaxation has settled once its forces are under 0.12 eV/Å and the next step promises under 0.03 eV, or once they are under 0.35 eV/Å and two steps have gained under 0.03 eV.", "check_against_measurements": {"summary": "This method failed its comparison with measurements on such contacts. Against 47 published barriers of cleanly laid contacts on III–V crystals, nearly all pure metals and two on an antimony-covered face, it was 0.30 eV off (root mean square), and 0.19 eV too low on average. The difference between two contacts on one crystal was 0.22 eV off, which is worse than the 0.17 eV of predicting none, though the difference between two semiconductors under one metal did beat that. These compounds, the ordered alloys and interface energies are unchecked. So these values are this method's, and aren't known to be a real contact's.", "properties": {}}, "notes": ["arsenic's chemical potential is against its layers as r²SCAN relaxed them, which lie much further apart than in grey arsenic", "every interface is clean and at 0 K; the search lets the outer 3 to 4 Å of each crystal mix, which for a reactive metal can take up most or all of the contact, as that may be only 11 Å thick", "the search is short and can miss the lowest arrangement, and the barriers have no image lowering or band bending", "the k-mesh is shifted to leave out the zone's centre, so states at a band's very edge aren't sampled; a negative barrier means that the Fermi level lies in the band, and its size is rough", "VASP supplied the band edges' small steps from the k-mesh to the true extrema, and the spin–orbit shift", "the two mixed elements' chemical potentials differ as the energies of formation of InAs and GaAs do, or as nearly as the contact allows", "InGaAs₂ is an ordered crystal, which stands for the alloy with equal parts"], "caution": "Some of these results are doubtful; see the notes after them.", "electron_barrier_eV": -0.38, "hole_barrier_eV": 0.9, "hse06_band_gap_eV": 0.52, "interface_energy_J_per_m2": -1.83, "interface_energy_with_no_reservoir_J_per_m2": -1.29, "values_are": "means over the cells", "cells_without_a_result": 0, "barrier_standard_error_eV": 0.27, "barrier_standard_error_is": "from the difference between a cell's two interfaces", "chemical_potentials_against_the_elements_eV": {"In": -0.36, "Ga": -0.49, "As": -0.36, "La": -0.54, "Si": -0.9}, "cells": [{"contact_face": "(001)", "contact_strains_percent": [3.1, 3.1], "area_angstrom2": 69.0, "formula": "As36Ga15In16La28Si14", "electron_barrier_eV": -0.43, "hole_barrier_eV": 0.95, "interface_energy_J_per_m2": -1.88, "rough_electron_barriers_at_the_semiconductors_upper_and_lower_faces_from_the_field_in_its_middle_eV": [-0.83, -0.03], "k_mesh": [4, 4, 1], "largest_force_eV_per_angstrom": 0.066, "relaxation_settled": true, "thickest_mixed_layer_angstrom": 2.7, "contact_atoms": 42, "contact_atoms_over_3.6_angstrom_from_the_semiconductors": 22, "structure_from_the_learned_potential": {"lattice_angstrom": [[8.308, -0.0, 0.0], [-0.0, 8.308, 0.0], [-0.616, -0.924, 42.219]], "species": ["La", "La", "La", "La", "Si", "Si", "As", "As", "As", "La", "As", "La", "La", "La", "In", "In", "In", "In", "As", "As", "As", "As", "Ga", "Ga", "Ga", "Ga", "As", "As", "As", "As", "In", "In", "In", "In", "As", "As", "As", "As", "Ga", "Ga", "Ga", "Ga", "As", "As", "As", "As", "In", "In", "In", "In", "As", "As", "As", "As", "Ga", "Ga", "Ga", "Ga", "As", "As", "As", "As", "In", "In", "In", "In", "As", "As", "As", "As", "Ga", "Ga", "Ga", "La", "La", "La", "La", "As", "As", "As", "As", "Si", "Si", "La", "La", "La", "La", "La", "La", "Si", "Si", "Si", "Si", "La", "La", "La", "La", "Si", "Si", "La", "La", "La", "La", "La", "La", "Si", "Si", "Si", "Si"], "cartesian_positions_angstrom": [[6.015, 3.745, -15.967], [2.078, 2.29, -15.651], [0.637, 6.634, -16.008], [5.001, 7.746, -15.663], [3.157, 5.104, -15.232], [7.61, 1.285, -15.085], [6.752, 5.943, -14.034], [2.708, 7.042, -13.81], [6.048, 1.784, -13.239], [0.016, 3.914, -12.72], [2.244, 1.976, -12.548], [4.224, 4.451, -12.533], [8.34, 8.113, -12.451], [4.162, 0.117, -11.341], [6.432, 6.051, -10.349], [6.291, 2.894, -10.228], [1.904, 5.964, -10.324], [2.062, 3.0, -10.062], [4.166, 6.228, -8.812], [4.194, 2.071, -8.765], [8.309, 6.183, -8.518], [8.305, 2.055, -8.716], [0.002, -0.019, -7.268], [8.296, 4.091, -7.226], [4.167, -0.055, -7.326], [4.166, 4.188, -7.317], [6.226, 8.318, -5.942], [6.21, 4.148, -5.914], [2.097, 0.012, -5.952], [2.1, 4.143, -5.931], [6.231, 6.231, -4.323], [6.231, 2.077, -4.323], [2.077, 6.231, -4.323], [2.077, 2.077, -4.323], [-0.0, 6.231, -2.726], [8.308, 2.077, -2.726], [4.154, 6.231, -2.726], [4.154, 2.077, -2.726], [0.0, 0.0, -1.363], [8.308, 4.154, -1.363], [4.154, -0.0, -1.363], [4.154, 4.154, -1.363], [6.231, 8.308, 0.0], [6.231, 4.154, 0.0], [2.077, -0.0, 0.0], [2.077, 4.154, 0.0], [6.231, 6.231, 1.597], [6.231, 2.077, 1.597], [2.077, 6.231, 1.597], [2.077, 2.077, 1.597], [-0.0, 6.231, 3.195], [8.308, 2.077, 3.195], [4.154, 6.231, 3.195], [4.154, 2.077, 3.195], [0.0, 0.0, 4.557], [8.308, 4.154, 4.557], [4.154, -0.0, 4.557], [4.154, 4.154, 4.557], [6.219, 8.308, 5.948], [6.224, 4.144, 5.977], [2.094, 0.003, 5.947], [2.082, 4.142, 5.928], [2.165, 6.213, 7.49], [2.15, 2.087, 7.519], [6.096, 6.247, 7.529], [6.094, 2.051, 7.546], [8.298, 6.235, 9.103], [8.279, 2.05, 9.132], [4.128, 2.206, 9.32], [4.131, 6.048, 9.307], [3.585, 8.281, 10.156], [0.844, 8.29, 10.224], [0.833, 4.147, 10.251], [6.398, 6.307, 11.6], [6.347, 2.034, 11.679], [2.281, 2.18, 11.997], [2.334, 6.067, 11.988], [8.132, 4.248, 12.678], [0.205, 0.084, 12.793], [4.341, 8.232, 12.691], [4.509, 4.045, 12.979], [6.858, 0.094, 14.581], [2.762, 4.222, 14.617], [8.366, 2.716, 15.279], [4.25, 1.637, 15.324], [1.159, 6.888, 15.371], [5.34, 5.761, 15.358], [6.874, 0.097, 17.563], [2.71, 4.254, 17.625], [3.629, 7.484, 17.4], [5.98, 3.348, 17.401], [7.802, 5.14, 17.406], [1.818, 0.992, 17.386], [4.22, 1.558, 19.416], [1.248, 6.934, 19.421], [8.357, 2.764, 19.434], [5.415, 5.71, 19.436], [6.896, 0.087, 20.815], [2.734, 4.232, 20.801], [8.386, 5.74, 22.164], [1.273, 1.538, 22.223], [5.391, 2.725, 22.168], [4.213, 6.933, 22.198], [2.723, 4.223, 23.977], [6.907, 0.138, 24.074], [7.78, 3.332, 24.109], [1.86, 7.476, 24.213], [3.66, 0.956, 24.259], [5.963, 5.157, 24.076]]}, "structure_relaxed_in_r2scan": {"lattice_angstrom": [[8.308, 0.0, 0.0], [0.0, 8.308, 0.0], [-0.741, -0.803, 42.48]], "species": ["La", "La", "La", "La", "Si", "Si", "As", "As", "As", "La", "As", "La", "La", "La", "In", "In", "In", "In", "As", "As", "As", "As", "Ga", "Ga", "Ga", "Ga", "As", "As", "As", "As", "In", "In", "In", "In", "As", "As", "As", "As", "Ga", "Ga", "Ga", "Ga", "As", "As", "As", "As", "In", "In", "In", "In", "As", "As", "As", "As", "Ga", "Ga", "Ga", "Ga", "As", "As", "As", "As", "In", "In", "In", "In", "As", "As", "As", "As", "Ga", "Ga", "Ga", "La", "La", "La", "La", "As", "As", "As", "As", "Si", "Si", "La", "La", "La", "La", "La", "La", "Si", "Si", "Si", "Si", "La", "La", "La", "La", "Si", "Si", "La", "La", "La", "La", "La", "La", "Si", "Si", "Si", "Si"], "cartesian_positions_angstrom": [[6.161, 3.548, -16.225], [2.304, 2.076, -15.654], [0.791, 6.437, -16.208], [5.189, 7.575, -15.951], [3.374, 5.011, -15.436], [7.79, 1.042, -15.321], [6.963, 5.634, -14.176], [2.897, 7.006, -14.05], [5.977, 1.454, -13.809], [-0.358, 3.379, -12.633], [2.241, 1.967, -12.564], [4.228, 4.523, -12.623], [8.39, 7.8, -12.643], [4.293, 0.188, -11.519], [6.333, 5.93, -10.362], [6.081, 2.779, -10.186], [2.01, 6.012, -10.338], [2.069, 3.058, -10.044], [4.174, 6.253, -8.71], [4.082, 2.086, -8.612], [8.302, 6.261, -8.626], [8.238, 2.2, -8.716], [-0.023, 0.059, -7.358], [8.29, 4.204, -7.248], [4.121, -0.036, -7.264], [4.148, 4.208, -7.262], [6.228, 8.323, -5.934], [6.216, 4.16, -5.895], [2.031, 0.013, -5.925], [2.069, 4.167, -5.891], [6.231, 6.231, -4.323], [6.231, 2.077, -4.323], [2.077, 6.231, -4.323], [2.077, 2.077, -4.323], [0.0, 6.231, -2.726], [8.308, 2.077, -2.726], [4.154, 6.231, -2.726], [4.154, 2.077, -2.726], [0.0, 0.0, -1.363], [8.308, 4.154, -1.363], [4.154, 0.0, -1.363], [4.154, 4.154, -1.363], [6.231, 8.308, 0.0], [6.231, 4.154, 0.0], [2.077, 0.0, 0.0], [2.077, 4.154, 0.0], [6.231, 6.231, 1.597], [6.231, 2.077, 1.597], [2.077, 6.231, 1.597], [2.077, 2.077, 1.597], [0.0, 6.231, 3.195], [8.308, 2.077, 3.195], [4.154, 6.231, 3.195], [4.154, 2.077, 3.195], [0.0, 0.0, 4.557], [8.308, 4.154, 4.557], [4.154, 0.0, 4.557], [4.154, 4.154, 4.557], [6.219, 8.305, 5.929], [6.223, 4.154, 5.96], [2.091, 0.004, 5.937], [2.079, 4.151, 5.911], [2.173, 6.213, 7.505], [2.148, 2.096, 7.519], [6.125, 6.255, 7.547], [6.104, 2.049, 7.538], [8.322, 6.242, 9.098], [8.282, 2.053, 9.098], [4.128, 2.257, 9.285], [4.143, 6.05, 9.284], [3.629, 8.305, 10.115], [0.851, 8.311, 10.228], [0.857, 4.139, 10.205], [6.44, 6.296, 11.658], [6.4, 2.037, 11.694], [2.361, 2.208, 12.009], [2.394, 6.051, 11.996], [8.234, 4.219, 12.623], [0.253, 0.066, 12.76], [4.38, 8.252, 12.63], [4.558, 4.072, 12.972], [6.812, 0.098, 14.502], [2.746, 4.242, 14.578], [8.371, 2.694, 15.286], [4.247, 1.66, 15.337], [1.157, 6.881, 15.428], [5.33, 5.758, 15.427], [6.864, 0.046, 17.525], [2.674, 4.291, 17.58], [3.639, 7.497, 17.425], [5.986, 3.304, 17.421], [7.797, 5.128, 17.422], [1.81, 1.018, 17.4], [4.212, 1.56, 19.442], [1.247, 6.933, 19.417], [8.381, 2.739, 19.436], [5.393, 5.704, 19.425], [6.914, 0.101, 20.816], [2.739, 4.223, 20.829], [8.424, 5.74, 22.196], [1.267, 1.529, 22.272], [5.379, 2.716, 22.218], [4.218, 6.893, 22.218], [2.72, 4.112, 24.059], [6.989, 0.09, 24.101], [7.796, 3.314, 24.13], [1.846, 7.444, 24.238], [3.68, 0.92, 24.293], [5.979, 5.163, 24.106]]}}, {"contact_face": "(101)", "contact_strains_percent": [3.7, 3.1], "area_angstrom2": 69.0, "formula": "As37Ga16In16La26Si12", "electron_barrier_eV": -0.32, "hole_barrier_eV": 0.84, "interface_energy_J_per_m2": -1.79, "rough_electron_barriers_at_the_semiconductors_upper_and_lower_faces_from_the_field_in_its_middle_eV": [-0.67, 0.03], "k_mesh": [4, 4, 1], "largest_force_eV_per_angstrom": 0.069, "relaxation_settled": true, "thickest_mixed_layer_angstrom": 5.2, "contact_atoms": 38, "contact_atoms_over_3.6_angstrom_from_the_semiconductors": 16, "structure_from_the_learned_potential": {"lattice_angstrom": [[-8.308, 0.0, 0.0], [-4.154, -8.308, 0.0], [-0.344, -4.238, 41.468]], "species": ["Si", "La", "Si", "Si", "La", "As", "As", "La", "As", "La", "La", "As", "In", "In", "La", "As", "As", "As", "As", "La", "In", "In", "Ga", "Ga", "Ga", "Ga", "As", "As", "As", "As", "In", "In", "In", "In", "As", "As", "As", "As", "Ga", "Ga", "Ga", "Ga", "As", "As", "As", "As", "In", "In", "In", "In", "As", "As", "As", "As", "Ga", "Ga", "Ga", "Ga", "As", "As", "As", "As", "In", "In", "In", "In", "As", "As", "As", "As", "Ga", "Ga", "Ga", "Ga", "La", "La", "La", "As", "As", "As", "La", "Si", "As", "As", "La", "La", "Si", "Si", "La", "La", "La", "Si", "La", "Si", "La", "Si", "La", "La", "La", "Si", "La", "Si", "La", "Si", "La", "La", "La"], "cartesian_positions_angstrom": [[-10.246, -4.745, -16.431], [-3.394, -1.88, -15.598], [-5.13, -8.05, -15.659], [-5.532, -3.83, -14.483], [-7.652, -6.1, -14.532], [-5.556, -0.082, -14.416], [-9.664, -3.786, -14.295], [-3.466, -6.087, -13.796], [-5.907, -8.273, -13.331], [-7.653, -1.765, -13.055], [-3.304, -2.734, -11.949], [-6.017, -4.252, -12.17], [-8.979, -7.541, -11.816], [-8.904, -4.569, -11.108], [-5.716, -6.819, -10.45], [-3.59, -0.746, -9.741], [-7.105, 0.006, -10.671], [-3.851, -4.48, -9.428], [-8.061, -5.69, -8.809], [-6.154, -2.61, -9.092], [-1.052, -1.909, -9.444], [-10.694, -6.592, -8.583], [-8.409, -3.818, -7.289], [-4.019, -3.5, -7.124], [-4.091, -0.914, -7.21], [-0.213, -0.058, -7.478], [-2.048, -4.144, -5.874], [-6.215, -4.085, -5.989], [-6.257, -0.045, -6.148], [-2.152, -0.023, -5.939], [-10.385, -6.231, -4.323], [-6.231, -6.231, -4.323], [-6.231, -2.077, -4.323], [-2.077, -2.077, -4.323], [-8.308, -6.231, -2.726], [-4.154, -6.231, -2.726], [-4.154, -2.077, -2.726], [-8.308, -2.077, -2.726], [-8.308, -4.154, -1.363], [-4.154, -4.154, -1.363], [-4.154, 0.0, -1.363], [0.0, 0.0, -1.363], [-2.077, -4.154, 0.0], [-6.231, -4.154, 0.0], [-6.231, 0.0, 0.0], [-2.077, 0.0, 0.0], [-10.385, -6.231, 1.597], [-6.231, -6.231, 1.597], [-6.231, -2.077, 1.597], [-2.077, -2.077, 1.597], [-8.308, -6.231, 3.195], [-4.154, -6.231, 3.195], [-4.154, -2.077, 3.195], [-8.308, -2.077, 3.195], [-8.308, -4.154, 4.557], [-4.154, -4.154, 4.557], [-4.154, 0.0, 4.557], [0.0, 0.0, 4.557], [-2.075, -4.174, 5.959], [-6.234, -4.122, 5.956], [-6.234, 0.052, 5.914], [-2.072, -0.057, 5.949], [-6.213, -6.255, 7.464], [-6.25, -1.985, 7.492], [-10.365, -6.233, 7.565], [-2.068, -2.131, 7.568], [-4.196, -2.043, 9.145], [-4.181, -6.406, 9.209], [-8.279, -2.134, 9.229], [-8.238, -6.357, 9.239], [-4.772, -4.231, 10.211], [-7.456, -4.245, 10.263], [-0.901, -0.218, 10.55], [-3.574, -0.142, 10.821], [-10.352, -6.037, 11.648], [-5.992, -1.922, 11.873], [-6.17, -6.274, 12.522], [-4.07, -4.092, 12.556], [-8.269, -4.002, 12.744], [-12.203, -8.29, 12.759], [-2.088, -2.145, 13.816], [-9.051, -5.494, 14.533], [-4.666, -1.183, 15.134], [-5.262, -6.013, 15.183], [-6.662, -3.46, 15.404], [-11.263, -7.77, 15.57], [-0.979, -1.645, 16.529], [-4.472, -5.092, 17.143], [-7.067, -7.391, 16.936], [-9.625, -4.633, 17.372], [-3.931, -2.168, 17.886], [-6.404, -4.433, 18.435], [-7.873, -1.686, 19.033], [-9.52, -7.886, 19.274], [-3.86, -6.109, 19.858], [-2.133, -3.402, 20.253], [-8.103, -5.542, 20.788], [-5.348, -3.326, 21.266], [-6.907, -8.739, 21.251], [-8.654, -2.613, 21.854], [-10.971, -8.183, 22.147], [-5.403, -6.226, 22.782], [-2.781, -4.132, 23.18], [-4.473, -1.475, 23.732], [-6.859, -3.619, 24.322], [-1.252, -0.898, 24.318], [-8.143, -6.908, 24.787]]}, "structure_relaxed_in_r2scan": {"lattice_angstrom": [[-8.308, 0.0, 0.0], [-4.154, -8.308, 0.0], [-0.391, -4.211, 41.567]], "species": ["Si", "La", "Si", "Si", "La", "As", "As", "La", "As", "La", "La", "As", "In", "In", "La", "As", "As", "As", "As", "La", "In", "In", "Ga", "Ga", "Ga", "Ga", "As", "As", "As", "As", "In", "In", "In", "In", "As", "As", "As", "As", "Ga", "Ga", "Ga", "Ga", "As", "As", "As", "As", "In", "In", "In", "In", "As", "As", "As", "As", "Ga", "Ga", "Ga", "Ga", "As", "As", "As", "As", "In", "In", "In", "In", "As", "As", "As", "As", "Ga", "Ga", "Ga", "Ga", "La", "La", "La", "As", "As", "As", "La", "Si", "As", "As", "La", "La", "Si", "Si", "La", "La", "La", "Si", "La", "Si", "La", "Si", "La", "La", "La", "Si", "La", "Si", "La", "Si", "La", "La", "La"], "cartesian_positions_angstrom": [[-10.207, -4.726, -16.483], [-3.322, -1.896, -15.675], [-5.083, -8.036, -15.592], [-5.447, -3.863, -14.486], [-7.593, -6.11, -14.523], [-5.479, -0.116, -14.45], [-9.626, -3.78, -14.33], [-3.357, -6.125, -13.644], [-5.918, -8.313, -13.303], [-7.587, -1.744, -13.189], [-3.294, -2.629, -11.929], [-5.998, -4.235, -12.194], [-8.878, -7.404, -11.767], [-8.953, -4.443, -11.134], [-5.718, -6.783, -10.352], [-3.654, -0.693, -9.66], [-7.118, 0.207, -10.93], [-3.972, -4.294, -9.464], [-8.155, -5.652, -8.843], [-6.316, -2.459, -9.279], [-1.162, -1.852, -9.24], [-10.804, -6.419, -8.701], [-8.419, -3.759, -7.283], [-4.098, -3.45, -7.123], [-4.094, -0.87, -7.14], [-0.086, 0.057, -7.476], [-2.087, -4.148, -5.889], [-6.251, -4.112, -5.957], [-6.258, -0.061, -6.038], [-2.085, -0.002, -5.938], [-10.385, -6.231, -4.323], [-6.231, -6.231, -4.323], [-6.231, -2.077, -4.323], [-2.077, -2.077, -4.323], [-8.308, -6.231, -2.726], [-4.154, -6.231, -2.726], [-4.154, -2.077, -2.726], [-8.308, -2.077, -2.726], [-8.308, -4.154, -1.363], [-4.154, -4.154, -1.363], [-4.154, 0.0, -1.363], [0.0, 0.0, -1.363], [-2.077, -4.154, 0.0], [-6.231, -4.154, 0.0], [-6.231, 0.0, 0.0], [-2.077, 0.0, 0.0], [-10.385, -6.231, 1.597], [-6.231, -6.231, 1.597], [-6.231, -2.077, 1.597], [-2.077, -2.077, 1.597], [-8.308, -6.231, 3.195], [-4.154, -6.231, 3.195], [-4.154, -2.077, 3.195], [-8.308, -2.077, 3.195], [-8.308, -4.154, 4.557], [-4.154, -4.154, 4.557], [-4.154, 0.0, 4.557], [0.0, 0.0, 4.557], [-2.072, -4.194, 5.921], [-6.23, -4.116, 5.95], [-6.229, 0.058, 5.898], [-2.075, -0.062, 5.93], [-6.208, -6.26, 7.458], [-6.254, -1.966, 7.501], [-10.342, -6.23, 7.574], [-2.069, -2.164, 7.538], [-4.181, -2.026, 9.111], [-4.168, -6.376, 9.16], [-8.3, -2.12, 9.168], [-8.21, -6.322, 9.223], [-4.762, -4.198, 10.17], [-7.434, -4.182, 10.265], [-0.869, -0.179, 10.476], [-3.553, -0.132, 10.719], [-10.296, -6.097, 11.729], [-5.874, -1.909, 12.103], [-6.179, -6.25, 12.536], [-3.991, -4.15, 12.489], [-8.22, -4.027, 12.751], [-12.242, -8.33, 12.709], [-2.052, -2.172, 13.795], [-9.108, -5.554, 14.621], [-4.73, -1.213, 14.999], [-5.301, -5.98, 15.17], [-6.761, -3.453, 15.512], [-11.278, -7.713, 15.547], [-1.022, -1.629, 16.525], [-4.481, -5.054, 17.142], [-7.16, -7.38, 16.86], [-9.624, -4.644, 17.441], [-3.929, -2.156, 17.868], [-6.405, -4.427, 18.49], [-7.973, -1.697, 19.083], [-9.552, -7.962, 19.319], [-3.908, -6.06, 19.9], [-2.18, -3.403, 20.328], [-8.151, -5.543, 20.812], [-5.374, -3.286, 21.261], [-6.91, -8.744, 21.338], [-8.677, -2.62, 21.953], [-11.006, -8.203, 22.171], [-5.438, -6.192, 22.861], [-2.787, -4.092, 23.279], [-4.496, -1.457, 23.776], [-6.875, -3.586, 24.403], [-1.224, -0.956, 24.469], [-8.105, -6.896, 24.853]]}}], "notes_on_the_results": {"notes": ["in cells 1 and 2 the two interfaces together are rich in the semiconductor's anions, as the search could choose among a face's endings and add atoms; a real contact with fewer to draw on could have another barrier", "at electron barriers under 0.17 eV the Fermi level is inside r²SCAN's own conduction band, whose electrons may hold the barrier up", "in all of its cells the two crystals have mixed, so the interface isn't abrupt: the barrier there is that of the mixed layer found, and not of the contact's own crystal and face, and the interface energy includes the heat of that reaction, as far as this thin cell and short search let it go", "the search could add or remove atoms at the chemical potentials given, as if from a reservoir, and the interface energy includes what that gained; had the two crystals been their only source, with pure elements left over or the alloy's proportions shifted, the same cells would give −1.29 J/m², or less if those elements reacted in turn", "along (001) this ordered alloy is a stack of pure planes, and the search tried only three of each face's four endings, so which parent compound's layer meets the contact, and a surplus of up to a plane, may come from that limit or from only a slight preference", "the calculated gap is 0.2 to 0.4 eV narrower than the measured one"]}, "run_times": ["structure search with the learned potential PET-MAD, 2 runs (107 to 109 atoms): 290 to 315 s each on 16 vCPUs (Intel Xeon).", "r²SCAN relaxation of a contact's cell in our DFT code, 2 runs (107 to 109 atoms): 142 to 197 s each on 16 vCPUs (AMD EPYC).", "r²SCAN single point of a contact's cell in our DFT code, 2 runs (107 to 109 atoms): 85 to 101 s each on 32 vCPUs (AMD EPYC).", "r²SCAN single point of the bulk semiconductor in our DFT code (4 atoms): 7 s on 16 vCPUs (Intel Xeon).", "r²SCAN single points of the bulk references in our DFT code, 6 runs (1 to 16 atoms): 4 to 116 s each on 8 vCPUs (AMD EPYC, Intel Xeon).", "r²SCAN single points of the bulk references in our DFT code (2 atoms): 4 s on 16 vCPUs (AMD EPYC)."]}